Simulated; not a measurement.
{"formula": "Au3Bi", "space_group": "P6_3/mmc", "property": "band gap", "method": {"name": "HSE06, without phonons or spin–orbit coupling, but for the values that name the coupling", "program": "dft", "known_error": "In our tests HSE06 closed several narrow gaps, of up to 0.3 eV, and an optical one of 0.75 eV. A zero can also be false where the real crystal has a lower symmetry."}, "values": {"band_gap_eV": 0.0, "band_gap_with_spin_orbit_eV": 0.0}, "structure": {"cell": {"a": 6.531, "c": 4.527}, "sites": [["Au", "6h", 0.8453, 0.6906, 0.25], ["Bi", "2c", "1/3", "2/3", 0.25]], "relaxed_in": "r²SCAN", "starting_structure": "a calculated one from the Alexandria database"}, "ground_state": {"method": "r²SCAN", "program": "dft", "energy_above_hull_meV_per_atom": 80, "band_gap_eV": 0.0, "band_gap_with_spin_orbit_eV": 0.0, "magnetic_order": "none"}, "notes_on_the_results": {"notes": ["When HSE06 is made self-consistent with spin–orbit coupling, there is still no gap.", "The remaining notes are on the crystal's structure and ground state.", "Another structure of this formula, one from Alexandria in space group C2/m, lies 19 meV per atom below the crystal."]}, "run_times": {"this_property": ["HSE06 single point with band energies (8 atoms, 96 k-points, bands at 5 k-points): 59 s on 16 vCPUs (Intel Xeon).", "r²SCAN+SOC single point with band energies (8 atoms, 200 k-points, with a search for the band edges over many further k-points): 29 s on 16 vCPUs (Intel Xeon).", "HSE06+SOC single point with band energies (8 atoms, 96 k-points, bands at 3 k-points): 3.6 min on 32 vCPUs (Intel Xeon).", "Together these used 2.3 vCPU-hours."]}}